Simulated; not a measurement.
{"formula": "FeB2O4", "space_group": "P-1", "property": "surface energy and band edges", "of": {"face": "(0 0 1)", "termination": "O, with B at 0.11 Å beneath it as cut"}, "method": {"name": "r²SCAN+U (U = 2.5 eV on Fe) on a slab, with HSE06 for the band edges that are marked so", "program": "dft", "known_error": "Magnets with a gap are untested, and on ten faces of other crystals ionisation energies were on average 0.8 eV too low in r²SCAN and 0.4 eV off in HSE06, and up to 1.7 and 1.1 too low. No slab in those tests had a U."}, "notes": ["The slab was started in the crystal's magnetic order, and no other was tried at the face.", "The band edges are the crystal's own, and leave out the face's states in the gap.", "The moments are sizes, for each element's outermost atoms, however deep those lie. Each is within a sphere whose radius is about 0.4 of its atom's shortest bond, so a change in that bond at the face changes the value by that alone.", "The cut breaks 8.5 B–O (1.51 Å) and 8.5 Fe–O (2.12 Å) bonds per nm², for the two new faces together.", "The slab is bare and stoichiometric. A learned potential (PET-OMat) chose its cut and starting positions, from which r²SCAN+U relaxed it, with its middle held. A reconstruction may have been missed.", "The remaining notes are on the crystal's structure and ground state.", "In our tests on oxides, the gap in r²SCAN with a U missed measured ones by 0.5 eV on average, and was about as often too wide as too narrow.", "r²SCAN+U can choose the wrong magnetic order, or give one to a crystal that really has none.", "With a U, an order of the d orbitals can distort a crystal far more than it really does."], "caution": "Some of these results are doubtful; see the notes after them.", "structure": {"cell": {"a": 4.434, "b": 5.5, "c": 5.569, "alpha": 61.46, "beta": 74.77, "gamma": 74.45}, "sites": [["Fe", "2i", 0.245, 0.3428, 0.1626], ["B", "2i", 0.1225, 0.0789, 0.797], ["B", "2i", 0.379, 0.7047, 0.4184], ["O", "2i", 0.0211, 0.7976, 0.9957], ["O", "2i", 0.038, 0.7773, 0.4403], ["O", "2i", 0.4626, 0.0532, 0.728], ["O", "2i", 0.4785, 0.5084, 0.6975]], "relaxed_in": "r²SCAN+U (U = 2.5 eV on Fe)", "starting_structure": "a calculated one from the Materials Project", "slab": {"atoms": 140, "thickness_A": 24.2, "surface_cell": {"a": 6.07, "b": 7.94, "gamma": 102.7}}}, "values": {"surface_energy_J_per_m2": 0.63, "ionisation_energy_eV": 6.37, "electron_affinity_eV": 3.09, "ionisation_energy_hse06_eV": 6.64, "electron_affinity_hse06_eV": 2.65, "gap_at_face_eV": 2.82, "filled_surface_states_above_valence_top_eV": 0.19, "empty_surface_states_below_conduction_bottom_eV": 0.27, "tensile_surface_stress_averaged_over_directions_N_per_m": 0.0, "outer_atoms_move_out_from_slab_middle_A": {"O": -0.03}, "moment_within_spheres_of_topmost_atoms_μB": {"Fe": 3.39}, "their_moment_within_spheres_in_the_crystal_μB": {"Fe": 3.48}}, "ground_state": {"method": "r²SCAN+U", "program": "dft", "energy_above_hull_meV_per_atom": 17, "magnetic_order": "antiferromagnetic"}, "notes_on_the_results": {"notes": ["In HSE06 the crystal and the slab may have their open shells in different states, so its band edges are less sure.", "In the slab's middle, the orbitals that have a U started from the crystal's own filling. Near its faces they went on from a thinner slab's, which had started from that too. The free atoms were slightly shaken. Some or all of the outer Fe ions ended in another filling than the crystal's. The outer ions' other fillings weren't searched, and one may lie lower.", "The remaining notes are on the crystal's structure and ground state.", "The crystal's relaxation began in space group C2/c with 14 atoms in the primitive cell, and didn't keep that symmetry.", "Against the structure on which the magnetic orders were first compared, the lowest one's relaxation strains the crystal by up to 1.3% and shifts atoms by up to 0.05 Å."]}, "run_times": {"this_property": ["The learned potential PET-OMat, first guess at the structure, which DFT may not use (28 atoms): 11 s on 4 vCPUs (Intel Xeon).", "The learned potential PET-OMat, screening and relaxations of candidate slabs, 4 runs: from 2.1 min (at most 96 atoms, 1 face) to 6.9 min (at most 200 atoms, 6 faces) on 16 vCPUs, summing to 15 min.", "r²SCAN+U relaxation in a fixed cell, 9 runs (spin-polarised): from 51 s (28 atoms, 60 k-points, 5 steps) to 7.8 min (140 atoms, 9 k-points, cell with vacuum, 7 steps) on 16 vCPUs (AMD EPYC), summing to 38 min.", "r²SCAN+U single point, 12 runs (spin-polarised): from 12 s (28 atoms, 60 k-points) to 4.1 min (140 atoms, 12 k-points, cell with vacuum) on 16 vCPUs (AMD EPYC), summing to 18 min.", "r²SCAN+U single point with band energies, 5 runs (spin-polarised): from 11 s (28 atoms, 36 k-points, bands at 1 k-point) to 7.4 min (140 atoms, 12 k-points, bands at 20 k-points, cell with vacuum) on 16 vCPUs (AMD EPYC), summing to 22 min.", "HSE06 single point with band energies (28 atoms, 36 k-points, bands at 4 k-points, spin-polarised): 75 s on 16 vCPUs (AMD EPYC).", "HSE06 single point, unfinished (84 atoms, 6 k-points, spin-polarised, cell with vacuum): 20 h on 16 vCPUs (AMD EPYC).", "HSE06 single point, with its SCF unconverged, 2 runs (84 atoms, 4 k-points, spin-polarised, cell with vacuum): 17 to 18 min each on 16 vCPUs (AMD EPYC).", "HSE06 single point, 2 runs (84 atoms, 4 k-points, spin-polarised, cell with vacuum): 1.7 to 5.2 h each on 16 vCPUs (AMD EPYC).", "Together these used 464 vCPU-hours.", "These runs were for 3 cuts of its faces together."]}}